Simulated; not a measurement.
{"formula": "Pr3InO", "space_group": "Pm-3m", "property": "Bader charges", "method": {"name": "r²SCAN, with Bader's analysis of the density", "program": "our DFT code", "known_error": "In our tests on ten compounds of lanthanides with 4f in the core, our DFT code's charge on the lanthanide was 0.03 to 0.08 e higher than VASP's, and no other element's differed by more."}, "notes": ["A Bader charge is not an oxidation state: in a salt it's usually smaller, and in an alloy it also counts how the atoms share the space.", "Our own script averages the atoms' charges, and gives any maximum of the density on a bond between two like atoms of a non-metal or metalloid to those atoms.", "Electrons between the atoms, as in an electride, count as an atom's unless the density has a maximum there.", "The remaining notes are on the crystal's structure and ground state.", "Pr is calculated as trivalent, with its 4f electrons held in the core, so their moment and levels are left out. Its PAW file is pslibrary's, regenerated with an added f projector that was set by agreement with VASP."], "structure": {"cell": {"a": 5.02}, "sites": [["Pr", "3c", 0, 0.5, 0.5], ["In", "1a", 0, 0, 0], ["O", "1b", 0.5, 0.5, 0.5]], "relaxed_in": "r²SCAN", "starting_structure": "a measured one from the Crystallography Open Database"}, "values": {"mean_charges_e": {"Pr": 1.11, "In": -1.82, "O": -1.52}, "mean_basin_volumes_Å3": {"Pr": 24.4, "In": 40.8, "O": 12.5}}, "ground_state": {"method": "r²SCAN", "program": "our DFT code", "energy_above_hull_meV_per_atom": 0, "magnetic_order_without_4f_moments": "none"}, "run_times": {"this_property": ["Our DFT code, r²SCAN single point with Bader charges (5 atoms, 686 k-points): 9 s on 4 vCPUs (AMD EPYC)."]}}